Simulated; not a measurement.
{"formula": "Cd3ZnTe4", "space_group": "P-43m", "property": "core-level binding energy in X-ray photoemission", "of": {"line": "Cd 3d5/2"}, "method": {"name": "HSE06 without the valence electrons' spin–orbit coupling, with a core electron taken out of one atom in a supercell of 32 atoms, and the valence electrons relaxed (ΔSCF)", "program": "dft", "known_error": "In our tests without moments, this calculation in HSE06 put 15 measured lines of elements past Ti too low by 0.4 to 2.8 eV, so only differences between one element's crystals should be set against measurements."}, "notes": ["The hole leaves the supercell charged. The DFT code adds 0.27 eV for its periodic images, with the electrons' permittivity of 7.6 that it gives in r²SCAN.", "Counted from the valence band's top, an energy tells as much of that top as of the atom's charge, and a spectrum that is counted from the Fermi level would lie higher.", "If the valence band's top is mainly of the p states of Te, spin–orbit coupling would raise it, and the energy with it, by tenths of an eV.", "The energies are the calculation's own, with no measured line to set their scale. In the supercell, the DFT code's search for a lower state of the electrons was off. Satellites, vibrations and surfaces are left out.", "The remaining notes are on the crystal's structure and ground state.", "The gap in r²SCAN+rVV10 is typically 20 to 30% too narrow, by our tests.", "With spin–orbit coupling a gap in r²SCAN+rVV10 is usually too narrow, so it needn't be nearer the real one than the gap without."], "values": {"binding_energy_from_the_valence_band_top_eV": 402.17, "counted_from": "the valence band's top"}, "structure": {"cell": {"a": 6.406}, "sites": [["Cd", "3c", 0, 0.5, 0.5], ["Zn", "1a", 0, 0, 0], ["Te", "4e", 0.2393, 0.2393, 0.2393]], "relaxed_in": "r²SCAN+rVV10", "starting_structure": "an ordered model of a disordered alloy, made by putting other elements into a structure from the Materials Project or the Crystallography Open Database and relaxing it with the learned potential PET-OMat"}, "ground_state": {"method": "r²SCAN+rVV10", "program": "dft", "energy_above_hull_meV_per_atom": 8, "magnetic_order": "none"}, "notes_on_the_results": {"notes": ["The same calculation in plain r²SCAN gives 404.69 eV. Part of that difference is the core's own, and alike in all of the element's crystals."]}, "run_times": {"this_property": ["HSE06 single point (8 atoms, 32 k-points): 15 s on 16 vCPUs (AMD EPYC).", "r²SCAN DFPT permittivity and Born charges with their ground state (8 atoms, 5×5×5 k-mesh, 7×7×7 k-mesh for the density and further k-points of its own for the field's response): 44 s on 16 vCPUs (AMD EPYC).", "pydefect, image-charge correction: 2 s on 4 vCPUs (AMD EPYC).", "HSE06 ΔSCF core-level binding energy from a ground state and a spin-polarised core-hole run (32 atoms, 2×2×2 k-mesh): 12 min on 32 vCPUs (AMD EPYC).", "r²SCAN+rVV10 single point (8 atoms, 32 k-points): 6 s on 4 vCPUs (AMD EPYC).", "r²SCAN single point (8 atoms, 32 k-points): 6 s on 4 vCPUs (AMD EPYC).", "r²SCAN ΔSCF core-level binding energy from a ground state and a spin-polarised core-hole run (32 atoms, 2×2×2 k-mesh): 29 s on 16 vCPUs (AMD EPYC).", "Together these used 6.6 vCPU-hours."]}}